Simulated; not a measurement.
{"formula": "RbGdTeS", "space_group": "R3m", "property": "Mössbauer parameters", "of": {"nucleus": "155Gd"}, "method": {"name": "r²SCAN+rVV10", "program": "dft", "known_error": "In our tests its isomer shifts missed 17 measured ones by 0.02 mm/s on average, of a range of 0.7."}, "notes": ["The parameters are for atoms at rest. Velocities are for the γ ray of 86.5 keV. The coupling is eQVzz, for the ground level's tabulated quadrupole moment Q of +1270 mb (Stone, IAEA, INDC(NDS)-0833, 2021).", "The isomer shift is against a source in SmPd₃, from the density at the nucleus by a straight line that is fitted to the measured shifts of 17 sites. Thirteen of those sites are in closely related silicides, and none is in an oxide. In our tests on three metals, Vzz was 0.4 to 1.6 times the measured one.", "Spin–orbit coupling is left out, which can move the gradients at and beside Gd and Te. In our tests it moved some heavy elements' by next to nothing, and Bi's in Bi₂Se₃ by over half.", "The gradients are those of the magnetic state, whose order, uneven filling of the orbitals or slight distortion can give a site a gradient or an asymmetry that the structure's symmetry forbids.", "The remaining notes are on the crystal's structure and ground state.", "The gap in r²SCAN+rVV10 is typically 20 to 30% too narrow, by our tests.", "With spin–orbit coupling a gap in r²SCAN+rVV10 is usually too narrow, so it needn't be nearer the real one than the gap without.", "r²SCAN+rVV10 can choose the wrong magnetic order, or give one to a crystal that really has none."], "structure": {"cell": {"a": 4.287, "c": 24.212}, "sites": [["Rb", "3a", 0, 0, 0], ["Gd", "3a", 0, 0, 0.4847], ["Te", "3a", 0, 0, 0.2278], ["S", "3a", 0, 0, 0.7616]], "relaxed_in": "r²SCAN+rVV10", "starting_structure": "a calculated one from the Open Quantum Materials Database"}, "values": {"sites": {"Gd": {"isomer_shift_mm_per_s": 0.53, "quadrupole_coupling_mm_per_s": 1.83, "Vzz_1e21_V_per_m2": 4.15, "asymmetry": 0.0, "Vzz_axis": "along c"}}}, "ground_state": {"method": "r²SCAN+rVV10", "program": "dft", "energy_above_hull_meV_per_atom": 34, "magnetic_order": "antiferromagnetic"}, "notes_on_the_results": {"notes": ["No hyperfine field is given, since in our tests at Eu and Gd its contact part was 3 to 8 times the whole measured field."]}, "run_times": {"this_property": ["r²SCAN+rVV10 single point with electric field gradients (16 atoms, 128 k-points, spin-polarised): 2.8 min on 16 vCPUs (Intel Xeon)."]}}